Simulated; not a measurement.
{"formula": "MnRu4Al3", "space_group": "Pmmm", "property": "plasma frequency and Fermi velocity", "method": {"name": "r²SCAN", "program": "The DFT code and BoltzTraP2 26.3.1", "known_error": "In our tests on 28 metals, its plasma frequencies missed the measured ones by 13% in the median and were mostly too high, most of all in the magnets Fe and FeSn, at 1.7 and 2.6 times the measured."}, "notes": ["BoltzTraP2 interpolated the bands from 2112 irreducible k-points. The sums over the Fermi surface are at 300 K, without spin–orbit coupling. The plasma frequency is Drude's, unscreened. All electrons are taken to have one mean free path λ, which isn't calculated. Correlations that make electrons heavier are left out.", "These are the figures of the magnetic order that is given, and can change much with that order.", "The remaining notes are on the crystal's structure and ground state.", "r²SCAN can give a metal moments that are too large, or that the real one lacks, and can choose the wrong order."], "structure": {"cell": {"a": 2.987, "b": 4.219, "c": 8.427}, "sites": [["Mn", "1a", 0, 0, 0], ["Ru", "1f", 0.5, 0.5, 0], ["Ru", "1h", 0.5, 0.5, 0.5], ["Ru", "2s", 0.5, 0, 0.2463], ["Al", "1c", 0, 0, 0.5], ["Al", "2r", 0, 0.5, 0.25]], "relaxed_in": "r²SCAN", "starting_structure": "a calculated one from the Alexandria database"}, "values": {"plasma_frequency_eV": 4.76, "rms_fermi_velocity_1e5_m_per_s": 3.9, "resistivity_times_mean_free_path_1e-16_ohm_m2": 10.1, "lowest_plasma_frequency_eV": 3.69, "highest_plasma_frequency_eV": 5.86, "resistivity_times_mean_free_path_along_best_axis_1e-16_ohm_m2": 7.13, "resistivity_times_mean_free_path_along_worst_axis_1e-16_ohm_m2": 14.8, "spin_polarisation_of_current_percent": -26}, "ground_state": {"method": "r²SCAN", "program": "dft", "energy_above_hull_meV_per_atom": 24, "magnetic_order": "ferromagnetic"}, "notes_on_the_results": {"notes": ["The plasma frequency is 5.86 eV along a, 4.49 along b and 3.69 along c, with a root mean square of 4.76.", "The resistivity times λ is 7.13 × 10⁻¹⁶ Ω m² along a, 11.2 along b and 14.8 along c, with a harmonic mean of 10.1.", "The mean plasma frequency is 2.89 eV for the majority spin and 3.78 eV for the minority spin, which add in squares. In these sums the two spins have 0.48 and 0.28 states per eV and atom, with root-mean-square velocities of 2.97 and 5.12 × 10⁵ m/s. With one relaxation time, the current's spin polarisation is 26%, in favour of the minority spin.", "The remaining notes are on the crystal's structure and ground state.", "The crystal lies 24 meV per atom above another structure of this formula, one built by analogy with a form of MoRu₄Al₃, in space group P4/mmm."]}, "run_times": {"this_property": ["r²SCAN single point with band energies, 10 runs (8 atoms, 864 k-points, spin-polarised): from 13 s to 24 s (both of those: bands at 320 k-points) on 16 vCPUs, summing to 3.0 min.", "BoltzTraP2, band interpolation and Boltzmann transport, 4 runs (8 atoms, 14 bands): from 11 s (130 irreducible k-points) to 30 s (2,112 irreducible k-points) on 4 vCPUs (Intel Xeon), summing to 65 s.", "Together these used 53 vCPU-minutes."]}}